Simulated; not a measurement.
{"series": "Fluorite oxides with 1 N on anion sites and 1 F on anion sites, in a cell of 32 formula units, stress-free", "what_changes": "the host", "about": "These values are gathered from the members' own records, and the series may have further members that aren't given here. A pair of members is compared in the methods that have both. The methods disagree on it if two put it in opposite orders, each by more than any stated margin, and it's otherwise too close to tell if one is within that margin. Signs are counted likewise. A percentage is null where the mean size is within the margin. Agreement between methods doesn't show that they're right.", "quantities": [{"quantity": "the monoclinic (P2₁/c) phase's energy over the polar phase's, in meV per formula unit", "methods_and_checks": ["DFT, from structures that the learned potential PET-MAD proposed. Each semilocal functional has its own relaxations, and any other method is a single point on those of r²SCAN+rVV10. The nearest checks against measurements follow, for r²SCAN+rVV10. The tetragonal phase's energy over the monoclinic's at 0 K, against the heats of that change in hot HfO2 and ZrO2: 28% too high on 2 values (mark 30%); the change is 98% off. This missed our marks. Whether the dopants with which one lab found a high remanent polarisation (Y, La, Sr, Ba, Nd, Sm and Er) favour polar over monoclinic HfO2, at 6.25%, more than those with a low one (Al, Ga, In, Mg, Co and Ni): 42 of 42 pairs go the right way. This met our marks. The order within either group wasn't tested. Which way HfO2's phases move with more Y, Sr, Ba, Mg or Ce, against experiment: 5 of 6 go the right way. This met our marks. The wrong one is Mg's."], "members": [{"member": "Hf0.5Zr0.5O2", "r²SCAN+rVV10": -41.3, "r²SCAN": -58.2, "PBEsol": -58.6, "LDA": -46.6, "HSE06": -68.7}, {"member": "HfO2", "r²SCAN+rVV10": -47.4, "r²SCAN": -65.0, "PBEsol": -63.8, "HSE06": -73.0}, {"member": "ZrO2", "r²SCAN+rVV10": -36.1, "r²SCAN": -52.4, "PBEsol": -54.6, "LDA": -41.5, "HSE06": -65.5}]}, {"quantity": "the tetragonal (P4₂/nmc) phase's energy over the polar phase's, in meV per formula unit", "methods_and_checks": ["DFT, from structures that the learned potential PET-MAD proposed. Each semilocal functional has its own relaxations, and any other method is a single point on those of r²SCAN+rVV10. The nearest checks against measurements follow, for r²SCAN+rVV10. The tetragonal phase's energy over the monoclinic's at 0 K, against the heats of that change in hot HfO2 and ZrO2: 28% too high on 2 values (mark 30%); the change is 98% off. This missed our marks. Whether the dopants with which one lab found a high remanent polarisation (Y, La, Sr, Ba, Nd, Sm and Er) favour polar over monoclinic HfO2, at 6.25%, more than those with a low one (Al, Ga, In, Mg, Co and Ni): 42 of 42 pairs go the right way. This met our marks. The order within either group wasn't tested. Which way HfO2's phases move with more Y, Sr, Ba, Mg or Ce, against experiment: 5 of 6 go the right way. This met our marks. The wrong one is Mg's."], "members": [{"member": "Hf0.5Zr0.5O2", "note": "Its own record lists a doubt. Of the Hf and Zr that could have eight bonds in the tetragonal cell, fewer keep them in r²SCAN (50%) than in r²SCAN+rVV10 (94%). So that cell has distorted there, and part of the difference between the functionals is one of structure.", "r²SCAN+rVV10": 55.4, "LDA": 42.2, "HSE06": 56.4}, {"member": "HfO2", "note": "Its own record lists a doubt. Of the Hf and Zr that could have eight bonds in the tetragonal cell, fewer keep them in PBEsol (41%) than in r²SCAN+rVV10 (97%). So that cell has distorted there, and part of the difference between the functionals is one of structure. In r²SCAN, the tetragonal phase distorted past our own limits for counting it as that phase.", "r²SCAN+rVV10": 85.0, "LDA": 72.6, "HSE06": 81.5}, {"member": "ZrO2", "r²SCAN+rVV10": 31.2, "r²SCAN": 34.9, "PBEsol": 30.6, "LDA": 14.6, "HSE06": 36.6}]}, {"quantity": "the polar phase's gap, in eV", "methods_and_checks": ["DFT, from structures that the learned potential PET-MAD proposed. Each semilocal functional has its own relaxations, and any other method is a single point on those of r²SCAN+rVV10. The gap counts a defect's level. The nearest checks against measurements follow. The HSE06 gap, against a film of Hf0.5Zr0.5O2: 6% too high on 1 value (mark 10%). This met our marks."], "members": [{"member": "Hf0.5Zr0.5O2", "r²SCAN+rVV10": 4.3, "r²SCAN": 4.32, "PBEsol": 3.81, "LDA": 3.79, "HSE06": 5.33}, {"member": "HfO2", "r²SCAN+rVV10": 4.61, "r²SCAN": 4.65, "PBEsol": 4.09, "LDA": 4.04, "HSE06": 5.67}, {"member": "ZrO2", "r²SCAN+rVV10": 4.15, "r²SCAN": 4.17, "PBEsol": 3.68, "LDA": 3.67, "HSE06": 5.17}], "agreement": {"margin": 0.03, "all methods": {"on_each_member's_sign": {"agree": 3, "disagree": 0}, "on_each_pair's_order": {"agree": 3, "disagree": 0}}, "r²SCAN against r²SCAN+rVV10": {"on_each_member's_sign": {"agree": 3, "disagree": 0}, "on_each_pair's_order": {"agree": 3, "disagree": 0}, "mean_difference": 0.0267, "mean_absolute_difference_as_percent_of_the_mean_size": 0.6, "mean_absolute_difference_in_changes_between_members_as_percent_of_their_mean_size": 4.3}, "PBEsol against r²SCAN+rVV10": {"on_each_member's_sign": {"agree": 3, "disagree": 0}, "on_each_pair's_order": {"agree": 3, "disagree": 0}, "mean_difference": -0.493, "mean_absolute_difference_as_percent_of_the_mean_size": 11.3, "mean_absolute_difference_in_changes_between_members_as_percent_of_their_mean_size": 10.9}, "LDA against r²SCAN+rVV10": {"on_each_member's_sign": {"agree": 3, "disagree": 0}, "on_each_pair's_order": {"agree": 3, "disagree": 0}, "mean_difference": -0.52, "mean_absolute_difference_as_percent_of_the_mean_size": 11.9, "mean_absolute_difference_in_changes_between_members_as_percent_of_their_mean_size": 19.6}, "HSE06 against r²SCAN+rVV10": {"on_each_member's_sign": {"agree": 3, "disagree": 0}, "on_each_pair's_order": {"agree": 3, "disagree": 0}, "mean_difference": 1.04, "mean_absolute_difference_as_percent_of_the_mean_size": 23.8, "mean_absolute_difference_in_changes_between_members_as_percent_of_their_mean_size": 8.7}}}, {"quantity": "the barrier to uniform reversal by the tetragonal structure, in meV per formula unit", "methods_and_checks": ["DFT, from structures that the learned potential PET-MAD proposed. Each semilocal functional has its own relaxations, and any other method is a single point on those of r²SCAN+rVV10. A barrier is its top over the starting state, so it leaves out the larger climb from any lower structure on the way. Barriers have no measured values. The nearest checks against measurements follow, for r²SCAN+rVV10. The steepest slope of a uniform reversal's energy against its polarisation, on the route where it's least, against the coercive fields along c of (111) HfO2 films with Ce, Y or Zr: 7.7 times as large on 5 values (mark 50%). This missed our marks. Films switch by nuclei and moving walls."], "members": [{"member": "Hf0.5Zr0.5O2", "r²SCAN+rVV10": 63.9, "r²SCAN": 64.1, "PBEsol": 60.8, "LDA": 57.0, "HSE06": 62.0}, {"member": "HfO2", "r²SCAN+rVV10": 86.1, "r²SCAN": 86.0, "PBEsol": 80.4, "LDA": 78.2, "HSE06": 81.4}, {"member": "ZrO2", "r²SCAN+rVV10": 42.8, "r²SCAN": 42.4, "PBEsol": 42.1, "LDA": 38.3, "HSE06": 42.7}], "agreement": {"margin": 2.0, "all methods": {"on_each_member's_sign": {"agree": 3, "disagree": 0}, "on_each_pair's_order": {"agree": 3, "disagree": 0}}, "r²SCAN against r²SCAN+rVV10": {"on_each_member's_sign": {"agree": 3, "disagree": 0}, "on_each_pair's_order": {"agree": 3, "disagree": 0}, "mean_difference": -0.1, "mean_absolute_difference_as_percent_of_the_mean_size": 0.4, "mean_absolute_difference_in_changes_between_members_as_percent_of_their_mean_size": 1.4}, "PBEsol against r²SCAN+rVV10": {"on_each_member's_sign": {"agree": 3, "disagree": 0}, "on_each_pair's_order": {"agree": 3, "disagree": 0}, "mean_difference": -3.17, "mean_absolute_difference_as_percent_of_the_mean_size": 4.9, "mean_absolute_difference_in_changes_between_members_as_percent_of_their_mean_size": 11.5}, "LDA against r²SCAN+rVV10": {"on_each_member's_sign": {"agree": 3, "disagree": 0}, "on_each_pair's_order": {"agree": 3, "disagree": 0}, "mean_difference": -6.43, "mean_absolute_difference_as_percent_of_the_mean_size": 10.0, "mean_absolute_difference_in_changes_between_members_as_percent_of_their_mean_size": 7.9}, "HSE06 against r²SCAN+rVV10": {"on_each_member's_sign": {"agree": 3, "disagree": 0}, "on_each_pair's_order": {"agree": 3, "disagree": 0}, "mean_difference": -2.23, "mean_absolute_difference_as_percent_of_the_mean_size": 3.5, "mean_absolute_difference_in_changes_between_members_as_percent_of_their_mean_size": 10.6}}}, {"quantity": "the barrier to uniform reversal across the cation planes, in meV per formula unit", "methods_and_checks": ["DFT, from structures that the learned potential PET-MAD proposed. Each semilocal functional has its own relaxations, and any other method is a single point on those of r²SCAN+rVV10. A barrier is its top over the starting state, so it leaves out the larger climb from any lower structure on the way. Barriers have no measured values. The nearest checks against measurements follow, for r²SCAN+rVV10. The steepest slope of a uniform reversal's energy against its polarisation, on the route where it's least, against the coercive fields along c of (111) HfO2 films with Ce, Y or Zr: 7.7 times as large on 5 values (mark 50%). This missed our marks. Films switch by nuclei and moving walls."], "members": [{"member": "Hf0.5Zr0.5O2", "r²SCAN+rVV10": 146.6, "r²SCAN": 158.6, "PBEsol": 148.0, "LDA": 145.4, "HSE06": 176.7}, {"member": "HfO2", "r²SCAN+rVV10": 163.7, "r²SCAN": 176.3, "PBEsol": 162.6, "LDA": 159.6, "HSE06": 191.9}, {"member": "ZrO2", "r²SCAN+rVV10": 129.9, "r²SCAN": 141.6, "PBEsol": 134.0, "LDA": 131.7, "HSE06": 161.6}], "agreement": {"margin": 2.0, "all methods": {"on_each_member's_sign": {"agree": 3, "disagree": 0}, "on_each_pair's_order": {"agree": 3, "disagree": 0}}, "r²SCAN against r²SCAN+rVV10": {"on_each_member's_sign": {"agree": 3, "disagree": 0}, "on_each_pair's_order": {"agree": 3, "disagree": 0}, "mean_difference": 12.1, "mean_absolute_difference_as_percent_of_the_mean_size": 8.2, "mean_absolute_difference_in_changes_between_members_as_percent_of_their_mean_size": 2.7}, "PBEsol against r²SCAN+rVV10": {"on_each_member's_sign": {"agree": 3, "disagree": 0}, "on_each_pair's_order": {"agree": 3, "disagree": 0}, "mean_difference": 1.47, "mean_absolute_difference_as_percent_of_the_mean_size": 1.5, "mean_absolute_difference_in_changes_between_members_as_percent_of_their_mean_size": 15.4}, "LDA against r²SCAN+rVV10": {"on_each_member's_sign": {"agree": 3, "disagree": 0}, "on_each_pair's_order": {"agree": 3, "disagree": 0}, "mean_difference": -1.17, "mean_absolute_difference_as_percent_of_the_mean_size": 1.6, "mean_absolute_difference_in_changes_between_members_as_percent_of_their_mean_size": 17.5}, "HSE06 against r²SCAN+rVV10": {"on_each_member's_sign": {"agree": 3, "disagree": 0}, "on_each_pair's_order": {"agree": 3, "disagree": 0}, "mean_difference": 30.0, "mean_absolute_difference_as_percent_of_the_mean_size": 20.4, "mean_absolute_difference_in_changes_between_members_as_percent_of_their_mean_size": 10.4}}}, {"quantity": "the barrier on the lowest free path found, in meV per formula unit", "methods_and_checks": ["DFT, from structures that the learned potential PET-MAD proposed. Each semilocal functional has its own relaxations, and any other method is a single point on those of r²SCAN+rVV10. A barrier is its top over the starting state, so it leaves out the larger climb from any lower structure on the way. On a free path the rows of atoms needn't reverse in step, so its barrier depends on the cell's size. The main method is r²SCAN+rVV10. The other methods have only the saddle that is highest in the main one. Barriers have no measured values. The nearest checks against measurements follow, for r²SCAN+rVV10. The steepest slope of a uniform reversal's energy against its polarisation, on the route where it's least, against the coercive fields along c of (111) HfO2 films with Ce, Y or Zr: 7.7 times as large on 5 values (mark 50%). This missed our marks. Films switch by nuclei and moving walls."], "members": [{"member": "Hf0.5Zr0.5O2", "r²SCAN+rVV10": 55.5, "r²SCAN": 59.8, "PBEsol": 54.8, "LDA": 54.7, "HSE06": 66.0}, {"member": "HfO2", "r²SCAN+rVV10": 58.9, "r²SCAN": 63.1, "PBEsol": 57.6, "LDA": 57.5, "HSE06": 68.7}, {"member": "ZrO2", "note": "Its rows are in step at its top.", "r²SCAN+rVV10": 41.4, "r²SCAN": 41.1, "PBEsol": 40.5, "LDA": 36.1, "HSE06": 41.0}], "agreement": {"margin": 2.0, "all methods": {"on_each_member's_sign": {"agree": 3, "disagree": 0}, "on_each_pair's_order": {"agree": 3, "disagree": 0}}, "r²SCAN against r²SCAN+rVV10": {"on_each_member's_sign": {"agree": 3, "disagree": 0}, "on_each_pair's_order": {"agree": 3, "disagree": 0}, "mean_difference": 2.73, "mean_absolute_difference_as_percent_of_the_mean_size": 5.6, "mean_absolute_difference_in_changes_between_members_as_percent_of_their_mean_size": 26.3}, "PBEsol against r²SCAN+rVV10": {"on_each_member's_sign": {"agree": 3, "disagree": 0}, "on_each_pair's_order": {"agree": 3, "disagree": 0}, "mean_difference": -0.967, "mean_absolute_difference_as_percent_of_the_mean_size": 1.9, "mean_absolute_difference_in_changes_between_members_as_percent_of_their_mean_size": 3.4}, "LDA against r²SCAN+rVV10": {"on_each_member's_sign": {"agree": 3, "disagree": 0}, "on_each_pair's_order": {"agree": 3, "disagree": 0}, "mean_difference": -2.5, "mean_absolute_difference_as_percent_of_the_mean_size": 4.8, "mean_absolute_difference_in_changes_between_members_as_percent_of_their_mean_size": 25.7}, "HSE06 against r²SCAN+rVV10": {"on_each_member's_sign": {"agree": 3, "disagree": 0}, "on_each_pair's_order": {"agree": 3, "disagree": 0}, "mean_difference": 6.63, "mean_absolute_difference_as_percent_of_the_mean_size": 13.3, "mean_absolute_difference_in_changes_between_members_as_percent_of_their_mean_size": 62.3}}}, {"quantity": "the polarisation that reverses by the tetragonal structure, in μC/cm²", "methods_and_checks": ["DFT, from structures that the learned potential PET-MAD proposed. Each semilocal functional has its own relaxations, and any other method is a single point on those of r²SCAN+rVV10. The nearest checks against measurements follow, for r²SCAN+rVV10. The polarisation by the tetragonal route, against spontaneous ones inferred from Y-doped HfO2 films: 12% off on 3 values (mark 20%). This met our marks. That polarisation, against √3 times the remanent one of (111) HfO2 films with Ce, Y or Zr: 2.1 times as large on 5 values (mark 20%); the changes are 46% off; 2 of 2 go the right way. This missed our marks. A remanent value counts only the part of a film that is polar and switches."], "members": [{"member": "Hf0.5Zr0.5O2", "r²SCAN+rVV10": 52.1, "r²SCAN": 50.4, "LDA": 54.9}, {"member": "HfO2", "r²SCAN+rVV10": 52.2, "r²SCAN": 50.6, "PBEsol": 52.7, "LDA": 55.1}, {"member": "ZrO2", "r²SCAN+rVV10": 51.9, "r²SCAN": 50.0, "PBEsol": 52.7, "LDA": 54.5}]}, {"quantity": "the polarisation that reverses across the cation planes, in μC/cm²", "methods_and_checks": ["DFT, from structures that the learned potential PET-MAD proposed. Each semilocal functional has its own relaxations, and any other method is a single point on those of r²SCAN+rVV10. The nearest checks against measurements follow, for r²SCAN+rVV10. The polarisation by the tetragonal route, against spontaneous ones inferred from Y-doped HfO2 films: 12% off on 3 values (mark 20%). This met our marks. That polarisation, against √3 times the remanent one of (111) HfO2 films with Ce, Y or Zr: 2.1 times as large on 5 values (mark 20%); the changes are 46% off; 2 of 2 go the right way. This missed our marks. A remanent value counts only the part of a film that is polar and switches."], "members": [{"member": "Hf0.5Zr0.5O2", "r²SCAN+rVV10": 66.7, "r²SCAN": 67.7, "PBEsol": 66.3, "LDA": 66.2}, {"member": "HfO2", "r²SCAN+rVV10": 67.3, "r²SCAN": 68.5, "PBEsol": 67.0, "LDA": 66.8}, {"member": "ZrO2", "r²SCAN+rVV10": 65.8, "r²SCAN": 67.0, "PBEsol": 65.6, "LDA": 65.6}], "agreement": {"margin": 0.3, "all methods": {"on_each_member's_sign": {"agree": 3, "disagree": 0}, "on_each_pair's_order": {"agree": 3, "disagree": 0}}, "r²SCAN against r²SCAN+rVV10": {"on_each_member's_sign": {"agree": 3, "disagree": 0}, "on_each_pair's_order": {"agree": 3, "disagree": 0}, "mean_difference": 1.13, "mean_absolute_difference_as_percent_of_the_mean_size": 1.7, "mean_absolute_difference_in_changes_between_members_as_percent_of_their_mean_size": 13.3}, "PBEsol against r²SCAN+rVV10": {"on_each_member's_sign": {"agree": 3, "disagree": 0}, "on_each_pair's_order": {"agree": 3, "disagree": 0}, "mean_difference": -0.3, "mean_absolute_difference_as_percent_of_the_mean_size": 0.5, "mean_absolute_difference_in_changes_between_members_as_percent_of_their_mean_size": 13.3}, "LDA against r²SCAN+rVV10": {"on_each_member's_sign": {"agree": 3, "disagree": 0}, "on_each_pair's_order": {"agree": 3, "disagree": 0}, "mean_difference": -0.4, "mean_absolute_difference_as_percent_of_the_mean_size": 0.6, "mean_absolute_difference_in_changes_between_members_as_percent_of_their_mean_size": 20.0}}}]}